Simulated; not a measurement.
{"formula": "ZrCo6Si6", "space_group": "P6/mmm", "property": "magnetic moments under pressure", "method": {"name": "r²SCAN, from cells of slightly less and more volume with the shape and atoms relaxed, at 0 K", "program": "dft", "known_error": "In our tests of r²SCAN on three strongly magnetic metals, the net moment's fall with pressure was within 12% of the measured one in two of them, but three times too small in YFe₂, and in 29 crystals whose d ln m/d ln V was 1 or more, another meta-GGA found no magnetic order in half, and typically differed by a factor of two in the rest."}, "notes": ["The remaining notes are on the crystal's structure and ground state.", "r²SCAN puts the magnetic metals Cr, Fe and Co too low in energy beside many of their compounds, so one that has been made can seem unstable, most of all where that element is among its competing phases."], "caution": "Some of these results are doubtful; see the notes after them.", "structure": {"cell": {"a": 4.865, "c": 7.471}, "sites": [["Zr", "1a", 0, 0, 0], ["Co", "6i", 0.5, 0, 0.2512], ["Si", "2c", "1/3", "2/3", 0], ["Si", "2d", "1/3", "2/3", 0.5], ["Si", "2e", 0, 0, 0.3442]], "relaxed_in": "r²SCAN", "starting_structure": "a guess, made by putting other elements into a structure that a learned potential had relaxed, and scaling its cell"}, "values": {"log_moment_slope_with_log_volume": null, "hydrostatic_bulk_modulus_GPa": 216}, "ground_state": {"method": "r²SCAN", "program": "dft", "energy_above_hull_meV_per_atom": 120, "magnetic_order": "antiferromagnetic"}, "notes_on_the_results": {"notes": ["With 2% less and more volume (steps of 0.02 in ln V), and the shape and atoms relaxed, in the same magnetic order, the pressure changes by +4.51 and −4.12 GPa, which is a bulk modulus of 216 GPa. Each 1% of volume changes a by 0.39% and c by 0.23%.", "The integral of the spin density's size, which is 0.06 μB per atom, changes by −0.63% when squeezed and by −0.66% when stretched. Those make no single slope, as where the spin state changes. The squeezed side alone gives a d ln m/d ln V of 0.32 and the stretched side −0.33, and neither counts as a result.", "The remaining notes are on the crystal's structure and ground state.", "DFT often gives a metal weak moments that the real one lacks, so this one's may not be real."]}, "run_times": {"this_property": ["r²SCAN relaxation in a fixed cell, 5 runs (26 atoms, 400 k-points, spin-polarised): from 34 s to 75 s (both of those: 2 steps) on 16 vCPUs, summing to 4.0 min."]}}